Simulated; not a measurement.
{"formula": "Sr2AgSn", "space_group": "P4/mmm", "property": "optical response and colour of a metal", "method": {"name": "r²SCAN", "program": "dft", "known_error": "In our tests on 21 metals, its reflectance near 633 nm missed the measured one by 4 percentage points in the median, but by 19 to 28 in copper, TiN and AuAl₂, and in an earlier test by 38 in VN."}, "notes": ["The spectrum is that of independent particles, without local fields or spin–orbit coupling. The free electrons' damping isn't calculated, but taken as 0.1 eV. The transitions between bands are smeared by 0.1 eV, and their lifetimes, which would smooth peaks and dips, are left out.", "A reflectance is a flat surface's at normal incidence, and the colour is that of its mirror reflection in daylight. They and ε are means over polarisations. The film is free-standing and has that mean ε, and the sunlight is AM1.5G. The sphere is far smaller than the wavelength, and a value for a range is a mean over photon energy.", "r²SCAN puts the filled d bands of Ag too high, so any transitions from them begin too low, in a true metal by some tenths of an eV.", "The lowest plasmon is taken as the first energy at which ε₁ rises through zero with an ε₂ under 2, or under 5 if that zero is sharp. The strongest peak of energy loss can lie far higher. Over 8 eV ε₁ often grazes zero, so the plasmon can be many eV wide, and another zero could have counted. Its energy hasn't been tested against measurement."], "structure": {"cell": {"a": 3.862, "c": 8.362}, "sites": [["Sr", "2g", 0, 0, 0.2417], ["Ag", "1c", 0.5, 0.5, 0], ["Sn", "1d", 0.5, 0.5, 0.5]], "relaxed_in": "r²SCAN", "starting_structure": "a calculated one from the Alexandria database"}, "values": {"unscreened_plasma_energy_of_free_electrons_eV": 4.69, "least_unscreened_plasma_energy_over_polarisations_eV": 2.5, "polarisation_of_plasmon_and_onset": "across c", "lowest_plasmon_eV": 10.66, "interband_onset_eV": null, "reflectance_percent": {"450 nm": 48, "550 nm": 52, "633 nm": 54, "650 nm": 56}, "permittivity_at_633_nm": {"ε1": -2.2, "ε2": 13}, "interband_ε2": {"0.5 eV": 41, "0.75 eV": 23, "1 eV": 17, "1.25 eV": 14, "1.5 eV": 11, "2 eV": 13, "3 eV": 6.9, "5 eV": 3.7}, "plasmonic_quality_−ε1/ε2_at_633_nm": 0.17, "colour_CIELAB": {"L*": 77, "a*": 0, "b*": 3, "C*": 3}, "sunlight_absorbed_by_an_opaque_piece_percent": 37, "daylight_through_a_10_nm_film_percent": 35, "width_of_hyperbolic_range_eV": 0.41, "absorption_of_a_small_sphere_in_water_um2_per_um3": {"400 to 700 nm": 31, "700 to 1350 nm": 5.4}, "mean_interband_ε2_from_800_to_2500_nm": 19}, "ground_state": {"method": "r²SCAN", "program": "dft", "energy_above_hull_meV_per_atom": 114, "magnetic_order": "none"}, "notes_on_the_results": {"notes": ["The free electrons' plasma energy is 4.69 eV (5.5 across c and 2.5 along c). The plasmon is given for light polarised across c, where the crystal conducts best. With the transitions between bands, the lowest plasmon lies at 10.66 eV, where that polarisation's ε₁ rises through zero and ε₂, with the free electrons' part, is 0.42.", "For light polarised across c, the ε₂ of the transitions between bands is already over 1 at 0.3 eV, the lowest energy that is looked at, so no onset is given. A clear window, in which it stays under 1 just above the plasmon, is looked for only where the plasmon lies under 5 eV.", "At 633 nm, by axis, ε is −3.7 + 5.9i across c and 0.65 + 27i along c. Depending on the polarisation, it reflects 51% across c and 58% along c, a contrast of 7 points.", "The absorption of a small sphere of it in water has no strong, clear peak between 0.5 and 5 eV, but rises to 94 μm² per μm³ by 5 eV. The sphere's plasmon needs ε₁ near −3.5 and a small ε₂.", "From 0.66 eV to 1.07 eV the crystal is hyperbolic: ε₁ is negative for one polarisation and positive for another, and in both larger in size than ε₂. The loss matters least at 0.94 eV, where ε is −45 + 25i across c and 24 + 13i along c. Its lower end is set by the positive ε₁, and just beyond it ε is 9.3 + 9.7i along c. Its upper end is set by the positive ε₁, and just beyond it ε is 23 + 23i along c.", "The remaining notes are on the crystal's structure and ground state.", "Another structure of this formula, one built by analogy with a form of Ca₂AgSn, in space group Fm-3m, lies 49 meV per atom below the crystal."]}, "run_times": {"this_property": ["r²SCAN single point with independent-particle optics (4 atoms, 486 k-points, 73 bands, k·p interpolation between the k-points): 58 s on 4 vCPUs (Intel Xeon)."]}}